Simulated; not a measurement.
{"formula": "VPd6Au", "space_group": "P4/mmm", "property": "orbital make-up of the electronic states", "method": {"name": "r²SCAN, with Löwdin's projections of the states", "program": "our DFT code", "known_error": "In our tests on 61 crystals, our DFT code and VASP agreed within 0.05 eV on a centre and 1 point on a share nine times in ten, but another choice of orbitals often changes a share by 10 to 60% of itself, and typically moves a centre by 0.1 eV, or by 0.3 for an early metal's d and 0.7 for a metal's p."}, "notes": ["Our DFT code projects the states on free atoms' orbitals, made orthogonal by Löwdin's method, and our own script averages over energy, so counts and shares are approximate.", "A shell's centre is the mean energy of the middle 80% of its filled states, over all its element's atoms, and its marks are the means around their 10% and 90% points. Its count includes its share of the bonds, so a formally empty shell has one too.", "Energies are from the Fermi level, and states are counted down to −12 eV, or −17 for V 3d. A shell may have gaps between its marks, so its centre is a mean and needn't be a level. Weight in a distant band can pull a mark far out, and the centre too.", "Densities of states are of both spins, and are converged to about 5%, except beside narrow peaks and in dips. Those at the Fermi level are averaged over about 0.1 eV, so beside a steep edge they take in its tail.", "The rest of the states lies in shells that aren't named, such as most elements' outer s, or in no orbital, as between the atoms. Most metals' empty p shells aren't projected on, so their neighbours' counts and shares take in part of that weight.", "These states are calculated without spin–orbit coupling, which would split Au 5d.", "The remaining notes are on the crystal's structure and ground state.", "r²SCAN can give a metal moments that are too large, or that the real one lacks, and can choose the wrong order."], "structure": {"cell": {"a": 3.899, "c": 7.885}, "sites": [["V", "1a", 0, 0, 0], ["Pd", "1c", 0.5, 0.5, 0], ["Pd", "1d", 0.5, 0.5, 0.5], ["Pd", "4i", 0, 0.5, 0.2366], ["Au", "1b", 0, 0, 0.5]], "relaxed_in": "r²SCAN", "starting_structure": "a calculated one from the Alexandria database"}, "values": {"filled_shells": {"V 3d": {"electrons_per_atom": 3.6, "centre_eV": -2.16, "lower_mark_eV": -4.7, "upper_mark_eV": -0.3}, "Pd 4d": {"electrons_per_atom": 9.3, "centre_eV": -2.74, "lower_mark_eV": -4.9, "upper_mark_eV": -0.7}, "Au 5d": {"electrons_per_atom": 9.7, "centre_eV": -4.04, "lower_mark_eV": -5.4, "upper_mark_eV": -1.4}}, "states_at_the_fermi_level_per_eV_per_atom": 0.99, "mean_states_per_eV_per_atom_in_ranges_from_the_fermi_level": {"−1.5 to 0 eV": 1.42, "−0.3 to 0 eV": 1.25, "0 to 0.3 eV": 0.68, "0 to 1.5 eV": 0.66}, "shares_at_the_fermi_level_percent": {"Pd 4d": 68, "V 3d": 19, "Au 5d": 4, "the rest": 9}, "states_at_the_fermi_level_per_eV_per_atom_of_its_element": {"V 3d": 1.53, "Pd 4d": 0.9, "Au 5d": 0.32}}, "ground_state": {"method": "r²SCAN", "program": "our DFT code", "energy_above_hull_meV_per_atom": 0, "magnetic_order": "antiferromagnetic"}, "notes_on_the_results": {"notes": ["Within 1.5 eV of the Fermi level the density of states, per eV and atom and averaged over about 0.1 eV, is highest (2.12) at the lower end of that range. Within 1.5 eV of the Fermi level it is lowest (0.47) at +0.80 eV."]}, "run_times": {"this_property": ["Our DFT code, r²SCAN single point with density of states (16 atoms, 7×7×7 k-mesh, 13×13×13 k-mesh for the density of states, spin-polarised): 1.7 min on 16 vCPUs (AMD EPYC)."]}}